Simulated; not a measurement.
{"formula": "CuZrTiO5", "space_group": "P2_12_12_1", "property": "band gap", "method": {"name": "HSE06, without phonons or spin–orbit coupling", "program": "dft", "known_error": "In our tests on nine magnetic oxides of copper, HSE06's gap was always wider than the measured one, by 1.4 eV on average."}, "notes": ["HSE06's band edges were sought on its k-mesh, at points where the ground state's bands lie at or near their edges, and where its own levels pointed to a narrower gap. So a place that symmetry doesn't fix is usually taken from those bands, and is only rough.", "Excitations within a partly filled d shell can absorb light far below this gap.", "Coordinates of k are in the reciprocal axes of the conventional cell.", "The remaining notes are on the crystal's structure and ground state.", "r²SCAN can choose the wrong magnetic order, or give one to a crystal that really has none."], "values": {"band_gap_eV": 3.75, "gap_type": "indirect", "valence_top_at": "near k = (0.5, 0.25, 0)", "conduction_bottom_at": "zone-boundary point k = (0, 0.5, 0)", "least_direct_gap_eV": 3.88, "least_direct_gap_at": "near k = (0.4, 0.33, 0)", "sizes_of_the_largest_moments_within_atomic_spheres_μB": {"Cu": 0.73}}, "structure": {"cell": {"a": 3.591, "b": 6.725, "c": 14.679}, "sites": [["Cu", "4a", 0.0011, 0.0911, 0.2544], ["Zr", "4a", 0.0859, 0.1691, 0.9037], ["Ti", "4a", 0.1048, 0.6509, 0.9249], ["O", "4a", 0.0803, 0.3363, 0.1899], ["O", "4a", 0.0904, 0.3835, 0.016], ["O", "4a", 0.1047, 0.8488, 0.0376], ["O", "4a", 0.1152, 0.447, 0.8401], ["O", "4a", 0.1188, 0.8714, 0.851]], "relaxed_in": "r²SCAN", "starting_structure": "a measured one from the Crystallography Open Database"}, "ground_state": {"method": "r²SCAN", "program": "dft", "energy_above_hull_meV_per_atom": 28, "band_gap_eV": 1.53, "magnetic_order": "antiferromagnetic"}, "run_times": {"this_property": ["HSE06 single point with band energies (32 atoms, 30 k-points, bands at 8 k-points, spin-polarised): 4.7 min on 16 vCPUs (AMD EPYC)."]}}